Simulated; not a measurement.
{"formula": "V3NiIr2", "space_group": "Cmmm", "property": "optical response and colour of a metal", "method": {"name": "r²SCAN", "program": "dft", "known_error": "In our tests on 21 metals, its reflectance near 633 nm missed the measured one by 4 percentage points in the median, but by 19 to 28 in copper, TiN and AuAl₂, and in an earlier test by 38 in VN."}, "notes": ["The spectrum is that of independent particles, without local fields or spin–orbit coupling. The free electrons' damping isn't calculated, but taken as 0.1 eV. The transitions between bands are smeared by 0.1 eV, and their lifetimes, which would smooth peaks and dips, are left out.", "A reflectance is a flat surface's at normal incidence, and the colour is that of its mirror reflection in daylight. They and ε are means over polarisations. The film is free-standing and has that mean ε, and the sunlight is AM1.5G. The sphere is far smaller than the wavelength, and a value for a range is a mean over photon energy.", "These are the figures of the magnetic order that is given, and can change much with that order. The plasma energy and colour can be far off if the moments are false.", "The lowest plasmon is taken as the first energy at which ε₁ rises through zero with an ε₂ under 2, or under 5 if that zero is sharp. The strongest peak of energy loss can lie far higher. Over 8 eV ε₁ often grazes zero, so the plasmon can be many eV wide, and another zero could have counted. Its energy hasn't been tested against measurement."], "caution": "The crystal's structure or ground state is in some doubt; see the notes after the results.", "values": {"unscreened_plasma_energy_of_free_electrons_eV": 5.02, "least_unscreened_plasma_energy_over_polarisations_eV": 3.97, "polarisation_of_plasmon_and_onset": "along c", "lowest_plasmon_eV": 12.76, "interband_onset_eV": null, "reflectance_percent": {"450 nm": 64, "550 nm": 64, "633 nm": 63, "650 nm": 62}, "permittivity_at_633_nm": {"ε1": 5.2, "ε2": 41}, "interband_ε2": {"0.5 eV": 98, "0.75 eV": 62, "1 eV": 38, "1.25 eV": 30, "1.5 eV": 32, "2 eV": 41, "3 eV": 24, "5 eV": 10}, "colour_CIELAB": {"L*": 84, "a*": -1, "b*": 0, "C*": 1}, "sunlight_absorbed_by_an_opaque_piece_percent": 35, "daylight_through_a_10_nm_film_percent": 10, "width_of_hyperbolic_range_eV": 0.0, "absorption_of_a_small_sphere_in_water_um2_per_um3": {"400 to 700 nm": 8.1, "700 to 1350 nm": 3.8}, "mean_interband_ε2_from_800_to_2500_nm": 48}, "structure": {"cell": {"a": 3.776, "b": 11.245, "c": 3.679}, "sites": [["V", "2a", 0, 0, 0], ["V", "4i", 0, 0.3373, 0], ["Ni", "2c", 0.5, 0, 0.5], ["Ir", "4j", 0, 0.1616, 0.5]], "relaxed_in": "r²SCAN", "starting_structure": "a calculated one from the Alexandria database"}, "ground_state": {"method": "r²SCAN", "program": "dft", "energy_above_hull_meV_per_atom": 48, "magnetic_order": "antiferromagnetic"}, "notes_on_the_results": {"notes": ["The free electrons' plasma energy is 5.02 eV (5.1 along a, 4.0 along b and 5.8 along c). The plasmon is given for light polarised along c, where the crystal conducts best. That polarisation's ε₁ first rises through zero at 1.23 eV, but with an ε₂ of 26 that is too damped to count as a plasmon. The lowest zero that is sharp, or has little loss, is the plasmon at 12.76 eV.", "Up to 8 eV, the mean ε₂ of the transitions between bands has a local peak of 41 at 2.0 eV. For light polarised along c, the ε₂ of the transitions between bands is already over 1 at 0.3 eV, the lowest energy that is looked at, so no onset is given. A clear window, in which it stays under 1 just above the plasmon, is looked for only where the plasmon lies under 5 eV.", "At 633 nm, depending on the polarisation, it reflects 63% along a, 66% along b and 60% along c, a contrast of 6 points.", "The absorption of a small sphere of it in water has no strong, clear peak between 0.5 and 5 eV, but rises to 46 μm² per μm³ by 5 eV. The sphere's plasmon needs ε₁ near −3.5 and a small ε₂.", "From 3.13 eV to 3.52 eV, ε₁ is negative for one polarisation and positive for another, and that is the widest of several such stretches. But to count as hyperbolic it has to be larger in size than ε₂ in both, and no such range is 0.05 eV wide. Within that stretch it comes nearest at 3.44 eV, where ε is −8.7 + 21i along a, −9.5 + 18i along b and 0.58 + 24i along c.", "The remaining notes are on the crystal's structure and ground state.", "DFT often gives a metal weak moments that the real one lacks, so this one's may not be real."]}, "run_times": {"this_property": ["r²SCAN single point with independent-particle optics (6 atoms, 1,200 k-points, 600-point k-mesh for the optics, 103 bands, k·p interpolation between the k-points, spin-polarised): 4.4 min on 4 vCPUs (AMD EPYC)."]}}